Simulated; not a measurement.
{"formula": "Co2NbTe3", "space_group": "P2_1/m", "property": "band gap", "method": {"name": "HSE06, without phonons or spin–orbit coupling", "program": "dft", "known_error": "In our tests HSE06 left no gap in two magnets that are measured to have one of about 1 eV or more."}, "notes": ["The calculation keeps the crystal's symmetry, so it could miss a gap that needs orbitals or charges to order, or atoms to pair.", "Spin–orbit coupling, which is left out, can open a gap in a partly filled 4d or 5d shell.", "The remaining notes are on the crystal's structure and ground state.", "r²SCAN+rVV10 can give a metal moments that are too large, or that the real one lacks, and can choose the wrong order.", "r²SCAN puts the magnetic metals Cr, Fe and Co too low in energy beside many of their compounds, so this crystal's energy above the hull may be too high."], "caution": "Some of these results are doubtful; see the notes after them.", "values": {"band_gap_eV": 0.0}, "structure": {"cell": {"a": 7.565, "b": 3.751, "c": 10.252, "beta": 108.47}, "sites": [["Co", "2e", 0.0297, 0.25, 0.4285], ["Co", "2e", 0.587, 0.25, 0.0819], ["Nb", "2e", 0.2043, 0.25, 0.6988], ["Te", "2e", 0.5806, 0.25, 0.8301], ["Te", "2e", 0.7311, 0.25, 0.5016], ["Te", "2e", 0.9468, 0.25, 0.1653]], "relaxed_in": "r²SCAN+rVV10", "starting_structure": "a calculated one from the Alexandria database"}, "ground_state": {"method": "r²SCAN+rVV10", "program": "dft", "energy_above_hull_meV_per_atom": 62, "band_gap_eV": 0.0, "band_gap_with_spin_orbit_eV": 0.0, "magnetic_order": "antiferromagnetic", "kind_of_order_is_decided_in_this_method": false}, "notes_on_the_results": {"notes": ["The bands touch, cross or nearly do, so any gap is under 0.05 eV.", "The band edges aren't followed once the gap has closed, so how far the bands overlap or have crossed is unknown.", "HSE06's state is the lower of two that were found with the d or f orbitals filled differently, by 2 meV per atom.", "The remaining notes are on the crystal's structure and ground state.", "The magnetic order is undecided, since the lowest states are too close to rank with confidence."]}, "run_times": {"this_property": ["HSE06 single point with band energies, 2 runs (24 atoms, 30 k-points, bands at 15 k-points, spin-polarised): 2.9 to 5.6 min each on 32 vCPUs (AMD EPYC).", "PBEsol+U single point, 5 runs (24 atoms, 6 k-points, spin-polarised): 19 to 84 s each on 4 vCPUs, summing to 3.0 min.", "PBEsol+U search for the lowest filling of the orbitals (24 atoms, 6 k-points, spin-polarised, light settings): 9.4 min on 16 vCPUs (AMD EPYC).", "Together these used 7.2 vCPU-hours."]}}